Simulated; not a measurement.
{"material": "Ta₅B₆ on Si(111)", "family": "metallic compounds on silicon and germanium", "design": {"semiconductor": "Si", "face": "(111)", "contact": "Ta5B6"}, "name": "Ta₅B₆ on Si(111)", "semiconductor": "Si", "semiconductor_face": "(111)", "contact": "Ta5B6", "contact_structure": "relaxed from COD 1511648", "contact_space_group": "Cmmm", "spin": "none, so any magnetic order is left out", "terminating_element": null, "segregated_element": null, "method": "Periodic cells of alternating semiconductor and contact, each with two interfaces and its own orientation of the contact, which takes the strain. The learned potential PET-MAD chose each cell's endings and arrangement. Our DFT code then relaxed all but the semiconductor's middle in r²SCAN (PAW, 480 eV). A barrier joins r²SCAN's Fermi level to the bulk's HSE06 band edges through the electrostatic potential in that middle, with spin–orbit coupling in the valence edge. It and the interface energy are means of the cell's two interfaces. The interface energy is against the bulk semiconductor and the strained contact, whose strain energy is the learned potential's, at the chemical potentials given, which are in the middle of any range that is left free, and against the pure element for any added atoms. That with no reservoir has each cell at the potentials that favour it least, of those that the two crystals allow. A relaxation has settled once its forces are under 0.12 eV/Å and the next step promises under 0.03 eV, or once they are under 0.35 eV/Å and two steps have gained under 0.03 eV.", "check_against_measurements": {"summary": "This method failed its comparison with measurements on such contacts. Against published barriers of 12 compound contacts on Si and Ge, half of them sputtered nitrides and most with one reading, it was 0.30 eV off (root mean square). The difference between two contacts was 0.36 eV off, which is worse than the 0.26 eV of predicting none, and had the right sign in only 7 of 18 pairs that differ by 0.2 eV or more. Three of the nitrides, including the worst miss, had an amorphous layer at the interface, which the calculation lacks, but it fails without them too. SiGe and interface energies are unchecked. So these values are this method's, and aren't known to be a real contact's.", "properties": {}}, "notes": ["with one cell, the barrier is that of the arrangement found, and another search could give a different one", "every interface is clean and at 0 K; the search lets the outer 3 to 4 Å of each crystal mix, which for a reactive metal can take up most or all of the contact, as that may be only 11 Å thick", "the search is short and can miss the lowest arrangement, and the barriers have no image lowering or band bending", "the k-mesh is shifted to leave out the zone's centre, so states at a band's very edge aren't sampled; a negative barrier means that the Fermi level lies in the band, and its size is rough", "VASP supplied the band edges' small steps from the k-mesh to the true extrema, and the spin–orbit shift"], "electron_barrier_eV": 0.57, "hole_barrier_eV": 0.55, "hse06_band_gap_eV": 1.12, "interface_energy_J_per_m2": 1.74, "interface_energy_with_no_reservoir_J_per_m2": 2.2, "values_are": "means over the cells", "cells_without_a_result": 0, "barrier_standard_error_eV": 0.14, "barrier_standard_error_is": "from the 0.14 eV by which such a contact's cells usually scatter", "chemical_potentials_against_the_elements_eV": {"Si": 0.0, "Ta": -0.93, "B": -0.78}, "cells": [{"contact_face": "(010)", "contact_strains_percent": [2.0, 1.3], "area_angstrom2": 64.1, "formula": "B60Si72Ta54", "electron_barrier_eV": 0.57, "hole_barrier_eV": 0.55, "interface_energy_J_per_m2": 1.74, "k_mesh": [4, 4, 1], "largest_force_eV_per_angstrom": 0.056, "relaxation_settled": true, "thickest_mixed_layer_angstrom": 0.0, "contact_atoms": 114, "contact_atoms_over_3.6_angstrom_from_the_semiconductors": 78, "structure_from_the_learned_potential": {"lattice_angstrom": [[0.0, 6.662, 0.0], [-9.616, -3.331, 0.0], [3.211, -1.611, 42.077]], "species": ["Ta", "Ta", "Ta", "Ta", "Ta", "Ta", "B", "B", "B", "B", "B", "B", "B", "B", "B", "B", "B", "B", "Ta", "Ta", "Ta", "Ta", "Ta", "Ta", "Si", "Si", "Si", "Si", "Si", "Si", "Si", "Si", "Si", "Si", "Si", "Si", "Si", "Si", "Si", "Si", "Si", "Si", "Si", "Si", "Si", "Si", "Si", "Si", "Si", "Si", "Si", "Si", "Si", "Si", "Si", "Si", "Si", "Si", "Si", "Si", "Si", "Si", "Si", "Si", "Si", "Si", "Si", "Si", "Si", "Si", "Si", "Si", "Si", "Si", "Si", "Si", "Si", "Si", "Si", "Si", "Si", "Si", "Si", "Si", "Si", "Si", "Si", "Si", "Si", "Si", "Si", "Si", "Si", "Si", "Si", "Si", "Ta", "Ta", "Ta", "Ta", "Ta", "Ta", "B", "B", "B", "B", "B", "B", "B", "B", "B", "B", "B", "B", "Ta", "Ta", "Ta", "Ta", "Ta", "Ta", "Ta", "Ta", "Ta", "Ta", "Ta", "Ta", "B", "B", "B", "B", "B", "B", "B", "B", "B", "B", "B", "B", "Ta", "Ta", "Ta", "Ta", "Ta", "Ta", "B", "B", "B", "B", "B", "B", "B", "B", "B", "B", "B", "B", "Ta", "Ta", "Ta", "Ta", "Ta", "Ta", "Ta", "Ta", "Ta", "Ta", "Ta", "Ta", "B", "B", "B", "B", "B", "B", "B", "B", "B", "B", "B", "B", "Ta", "Ta", "Ta", "Ta", "Ta", "Ta"], "cartesian_positions_angstrom": [[-1.911, 4.98, -14.534], [-1.911, 1.646, -14.533], [-8.317, -1.685, -14.518], [-8.316, 1.649, -14.519], [-5.12, 1.646, -14.517], [-5.12, -1.682, -14.517], [-0.307, 3.31, -13.811], [-3.516, 3.31, -13.808], [-0.309, -0.018, -13.794], [-3.513, -0.018, -13.793], [-6.715, -0.02, -13.775], [-6.724, 3.312, -13.773], [-1.91, 3.312, -12.842], [-8.313, -0.018, -12.824], [-5.122, 3.313, -12.82], [-1.909, -0.021, -12.812], [-8.326, 3.312, -12.804], [-5.11, -0.019, -12.805], [-0.311, 4.953, -12.027], [-0.31, 1.675, -12.012], [-3.506, 4.954, -12.022], [-3.506, 1.672, -12.01], [-6.72, -1.684, -11.977], [-6.716, 1.648, -11.978], [-1.904, 3.316, -10.613], [-1.895, -0.019, -10.636], [-8.279, -0.015, -10.6], [-5.149, 3.314, -10.599], [-4.977, -0.025, -10.581], [-8.458, 3.305, -10.581], [-9.519, 3.3, -8.302], [-3.939, -0.031, -8.298], [-5.69, 3.307, -8.243], [-7.766, -0.024, -8.239], [-1.919, 3.317, -8.22], [-1.92, 1.058, -7.542], [-7.641, -2.238, -7.462], [-5.816, 1.095, -7.461], [-3.828, 4.441, -7.445], [-0.013, 4.442, -7.444], [-7.693, -2.221, -5.104], [-3.846, 4.442, -5.104], [-5.77, 1.11, -5.104], [0.0, 4.442, -5.104], [-1.923, 1.11, -5.104], [-5.77, -1.11, -4.318], [-1.923, 5.552, -4.318], [-3.846, 2.221, -4.318], [-7.693, 2.221, -4.318], [0.0, 2.221, -4.318], [-5.77, -1.11, -1.963], [-1.923, 5.552, -1.963], [-3.846, 2.221, -1.963], [-7.693, 2.221, -1.963], [0.0, 2.221, -1.963], [-3.846, 0.0, -1.178], [0.0, 6.662, -1.178], [-1.923, 3.331, -1.178], [-5.77, 3.331, -1.178], [-7.693, 0.0, -1.178], [-3.846, 0.0, 1.178], [0.0, 6.662, 1.178], [-1.923, 3.331, 1.178], [-5.77, 3.331, 1.178], [-7.693, 0.0, 1.178], [-1.923, 1.11, 1.963], [-7.693, -2.221, 1.963], [0.0, 4.442, 1.963], [-3.846, 4.442, 1.963], [-5.77, 1.11, 1.963], [-1.923, 1.11, 4.318], [-7.693, -2.221, 4.318], [0.0, 4.442, 4.318], [-3.846, 4.442, 4.318], [-5.77, 1.11, 4.318], [0.0, 2.221, 5.104], [-5.77, -1.11, 5.104], [-7.693, 2.221, 5.104], [-1.923, 5.552, 5.104], [-3.846, 2.221, 5.104], [-3.834, 2.218, 7.445], [-0.024, 2.221, 7.444], [-5.829, -1.102, 7.46], [-7.652, 2.234, 7.462], [-1.93, 5.6, 7.538], [-1.929, 3.345, 8.221], [-7.774, 0.02, 8.235], [-5.7, 3.349, 8.238], [-3.952, 0.025, 8.287], [-9.532, 3.362, 8.294], [-8.453, 3.365, 10.578], [-4.984, 0.031, 10.579], [-5.157, 3.354, 10.6], [-8.278, 0.021, 10.602], [-1.893, 0.032, 10.628], [-1.908, 3.354, 10.614], [-6.721, 1.692, 11.97], [-6.715, -1.638, 11.971], [-3.507, 4.999, 12.0], [-0.309, 4.997, 12.004], [-3.509, 1.716, 12.013], [-0.309, 1.72, 12.018], [-8.325, 3.36, 12.8], [-5.11, 0.028, 12.8], [-1.909, 0.029, 12.809], [-5.12, 3.359, 12.817], [-8.314, 0.027, 12.82], [-1.91, 3.36, 12.836], [-6.722, 3.36, 13.77], [-6.714, 0.029, 13.771], [-3.512, 0.028, 13.786], [-0.307, 0.028, 13.787], [-3.515, 3.362, 13.802], [-0.305, 3.362, 13.806], [-5.118, 1.693, 14.508], [-5.117, -1.635, 14.508], [-8.315, 1.696, 14.51], [-8.314, -1.638, 14.51], [-1.909, 5.027, 14.522], [-1.909, 1.694, 14.523], [-3.514, 3.363, 16.331], [-3.513, 0.032, 16.327], [-6.717, 3.363, 16.326], [-6.716, 0.032, 16.326], [-0.305, 0.032, 16.328], [-0.304, 3.363, 16.332], [-1.91, 1.697, 17.034], [-1.91, 5.028, 17.033], [-5.115, 1.697, 17.03], [-5.115, -1.634, 17.03], [-8.32, 1.697, 17.03], [-8.32, -1.634, 17.031], [-3.513, 1.696, 18.001], [-3.513, 5.028, 18.0], [-6.718, 1.696, 17.999], [-6.718, -1.635, 17.999], [-0.307, 5.028, 18.001], [-0.307, 1.696, 18.001], [-5.116, 3.362, 18.885], [-5.115, 0.031, 18.885], [-8.32, 3.362, 18.885], [-8.319, 0.031, 18.885], [-1.91, 0.031, 18.886], [-1.91, 3.362, 18.886], [-3.512, 1.697, 19.77], [-3.512, 5.028, 19.77], [-6.717, 1.697, 19.769], [-6.717, -1.634, 19.769], [-0.306, 5.028, 19.77], [-0.306, 1.697, 19.77], [-5.113, 1.698, 20.741], [-5.113, -1.633, 20.741], [-8.318, 1.698, 20.74], [-8.318, -1.633, 20.74], [-1.908, 5.029, 20.741], [-1.908, 1.698, 20.741], [-3.509, 3.363, 21.447], [-3.509, 0.032, 21.447], [-6.714, 3.363, 21.446], [-6.714, 0.032, 21.446], [-0.304, 0.032, 21.447], [-0.304, 3.363, 21.447], [-5.111, 1.7, 23.253], [-5.111, -1.631, 23.253], [-8.317, 1.7, 23.253], [-8.317, -1.631, 23.252], [-1.907, 5.031, 23.254], [-1.907, 1.7, 23.254], [-3.51, 3.365, 23.973], [-3.51, 0.034, 23.973], [-6.714, 3.364, 23.97], [-6.714, 0.034, 23.97], [-0.305, 0.033, 23.97], [-0.305, 3.365, 23.97], [-5.111, 3.366, 25.022], [-5.111, 0.034, 25.022], [-8.317, 3.366, 25.019], [-8.317, 0.034, 25.019], [-1.907, 0.034, 25.023], [-1.907, 3.366, 25.022], [-3.508, 1.7, 25.74], [-3.507, 5.031, 25.74], [-6.712, 1.7, 25.738], [-6.711, -1.631, 25.734], [-0.304, 5.031, 25.738], [-0.305, 1.7, 25.735]]}, "structure_relaxed_in_r2scan": {"lattice_angstrom": [[0.0, 6.662, 0.0], [-9.616, -3.331, 0.0], [3.205, -1.584, 42.076]], "species": ["Ta", "Ta", "Ta", "Ta", "Ta", "Ta", "B", "B", "B", "B", "B", "B", "B", "B", "B", "B", "B", "B", "Ta", "Ta", "Ta", "Ta", "Ta", "Ta", "Si", "Si", "Si", "Si", "Si", "Si", "Si", "Si", "Si", "Si", "Si", "Si", "Si", "Si", "Si", "Si", "Si", "Si", "Si", "Si", "Si", "Si", "Si", "Si", "Si", "Si", "Si", "Si", "Si", "Si", "Si", "Si", "Si", "Si", "Si", "Si", "Si", "Si", "Si", "Si", "Si", "Si", "Si", "Si", "Si", "Si", "Si", "Si", "Si", "Si", "Si", "Si", "Si", "Si", "Si", "Si", "Si", "Si", "Si", "Si", "Si", "Si", "Si", "Si", "Si", "Si", "Si", "Si", "Si", "Si", "Si", "Si", "Ta", "Ta", "Ta", "Ta", "Ta", "Ta", "B", "B", "B", "B", "B", "B", "B", "B", "B", "B", "B", "B", "Ta", "Ta", "Ta", "Ta", "Ta", "Ta", "Ta", "Ta", "Ta", "Ta", "Ta", "Ta", "B", "B", "B", "B", "B", "B", "B", "B", "B", "B", "B", "B", "Ta", "Ta", "Ta", "Ta", "Ta", "Ta", "B", "B", "B", "B", "B", "B", "B", "B", "B", "B", "B", "B", "Ta", "Ta", "Ta", "Ta", "Ta", "Ta", "Ta", "Ta", "Ta", "Ta", "Ta", "Ta", "B", "B", "B", "B", "B", "B", "B", "B", "B", "B", "B", "B", "Ta", "Ta", "Ta", "Ta", "Ta", "Ta"], "cartesian_positions_angstrom": [[-1.911, 4.946, -14.52], [-1.909, 1.618, -14.52], [-8.313, -1.713, -14.502], [-8.314, 1.611, -14.504], [-5.12, 1.626, -14.503], [-5.12, -1.713, -14.498], [-0.3, 3.278, -13.794], [-3.518, 3.282, -13.79], [-0.308, -0.047, -13.786], [-3.511, -0.047, -13.782], [-6.711, -0.046, -13.754], [-6.723, 3.284, -13.756], [-1.91, 3.28, -12.825], [-8.308, -0.053, -12.797], [-5.126, 3.286, -12.795], [-1.909, -0.048, -12.804], [-8.323, 3.286, -12.797], [-5.112, -0.042, -12.795], [-0.307, 4.917, -12.034], [-0.313, 1.647, -12.012], [-3.505, 4.921, -12.018], [-3.509, 1.645, -12.014], [-6.714, -1.713, -11.954], [-6.723, 1.622, -11.957], [-1.908, 3.302, -10.609], [-1.894, -0.069, -10.629], [-8.29, -0.042, -10.565], [-5.145, 3.278, -10.561], [-4.962, -0.042, -10.553], [-8.49, 3.276, -10.553], [-9.499, 3.288, -8.316], [-3.966, -0.04, -8.315], [-5.678, 3.297, -8.241], [-7.782, -0.034, -8.241], [-1.921, 3.309, -8.245], [-1.92, 1.038, -7.581], [-7.642, -2.25, -7.454], [-5.819, 1.081, -7.453], [-3.823, 4.433, -7.443], [-0.02, 4.431, -7.442], [-7.693, -2.221, -5.104], [-3.846, 4.442, -5.104], [-5.77, 1.11, -5.104], [0.0, 4.442, -5.104], [-1.923, 1.11, -5.104], [-5.77, -1.11, -4.318], [-1.923, 5.552, -4.318], [-3.846, 2.221, -4.318], [-7.693, 2.221, -4.318], [0.0, 2.221, -4.318], [-5.77, -1.11, -1.963], [-1.923, 5.552, -1.963], [-3.846, 2.221, -1.963], [-7.693, 2.221, -1.963], [0.0, 2.221, -1.963], [-3.846, 0.0, -1.178], [0.0, 6.662, -1.178], [-1.923, 3.331, -1.178], [-5.77, 3.331, -1.178], [-7.693, 0.0, -1.178], [-3.846, 0.0, 1.178], [0.0, 6.662, 1.178], [-1.923, 3.331, 1.178], [-5.77, 3.331, 1.178], [-7.693, 0.0, 1.178], [-1.923, 1.11, 1.963], [-7.693, -2.221, 1.963], [0.0, 4.442, 1.963], [-3.846, 4.442, 1.963], [-5.77, 1.11, 1.963], [-1.923, 1.11, 4.318], [-7.693, -2.221, 4.318], [0.0, 4.442, 4.318], [-3.846, 4.442, 4.318], [-5.77, 1.11, 4.318], [0.0, 2.221, 5.104], [-5.77, -1.11, 5.104], [-7.693, 2.221, 5.104], [-1.923, 5.552, 5.104], [-3.846, 2.221, 5.104], [-3.826, 2.23, 7.442], [-0.022, 2.228, 7.44], [-5.822, -1.082, 7.452], [-7.646, 2.251, 7.452], [-1.926, 5.62, 7.578], [-1.921, 3.351, 8.244], [-7.78, 0.034, 8.237], [-5.682, 3.365, 8.239], [-3.964, 0.041, 8.312], [-9.501, 3.372, 8.314], [-8.495, 3.37, 10.551], [-4.963, 0.045, 10.553], [-5.156, 3.374, 10.56], [-8.29, 0.047, 10.562], [-1.895, 0.064, 10.628], [-1.908, 3.356, 10.604], [-6.718, 1.707, 11.956], [-6.725, -1.626, 11.957], [-3.508, 5.009, 12.006], [-0.308, 5.003, 12.02], [-3.512, 1.741, 12.029], [-0.31, 1.741, 12.025], [-8.323, 3.364, 12.793], [-5.117, 0.038, 12.79], [-1.911, 0.042, 12.8], [-5.127, 3.377, 12.792], [-8.309, 0.039, 12.795], [-1.91, 3.376, 12.821], [-6.724, 3.371, 13.754], [-6.712, 0.041, 13.755], [-3.51, 0.04, 13.781], [-0.308, 0.041, 13.783], [-3.52, 3.378, 13.788], [-0.3, 3.374, 13.795], [-5.119, 1.712, 14.502], [-5.121, -1.626, 14.501], [-8.313, 1.699, 14.506], [-8.315, -1.624, 14.501], [-1.91, 5.036, 14.519], [-1.91, 1.709, 14.519], [-3.514, 3.369, 16.317], [-3.516, 0.038, 16.311], [-6.716, 3.371, 16.312], [-6.718, 0.036, 16.312], [-0.305, 0.039, 16.312], [-0.305, 3.368, 16.318], [-1.911, 1.703, 17.029], [-1.908, 5.035, 17.03], [-5.116, 1.704, 17.026], [-5.115, -1.629, 17.024], [-8.319, 1.703, 17.027], [-8.32, -1.627, 17.024], [-3.513, 1.701, 17.992], [-3.511, 5.034, 17.991], [-6.717, 1.703, 17.989], [-6.717, -1.628, 17.99], [-0.307, 5.035, 17.993], [-0.308, 1.702, 17.992], [-5.117, 3.367, 18.888], [-5.116, 0.036, 18.886], [-8.319, 3.369, 18.887], [-8.318, 0.035, 18.886], [-1.91, 0.036, 18.887], [-1.91, 3.369, 18.888], [-3.514, 1.702, 19.78], [-3.512, 5.032, 19.78], [-6.718, 1.702, 19.78], [-6.718, -1.63, 19.779], [-0.306, 5.033, 19.78], [-0.306, 1.702, 19.78], [-5.114, 1.701, 20.748], [-5.114, -1.629, 20.747], [-8.319, 1.702, 20.749], [-8.321, -1.63, 20.748], [-1.91, 5.033, 20.746], [-1.91, 1.701, 20.747], [-3.512, 3.367, 21.458], [-3.512, 0.036, 21.458], [-6.717, 3.367, 21.458], [-6.717, 0.036, 21.457], [-0.306, 0.036, 21.457], [-0.306, 3.365, 21.458], [-5.114, 1.699, 23.261], [-5.113, -1.631, 23.261], [-8.32, 1.701, 23.26], [-8.32, -1.63, 23.26], [-1.91, 5.033, 23.26], [-1.91, 1.701, 23.263], [-3.511, 3.366, 23.988], [-3.512, 0.035, 23.988], [-6.716, 3.365, 23.985], [-6.718, 0.036, 23.985], [-0.306, 0.033, 23.985], [-0.307, 3.367, 23.986], [-5.114, 3.366, 25.038], [-5.113, 0.034, 25.04], [-8.32, 3.366, 25.034], [-8.319, 0.035, 25.036], [-1.91, 0.034, 25.039], [-1.91, 3.366, 25.039], [-3.512, 1.7, 25.756], [-3.512, 5.031, 25.756], [-6.715, 1.701, 25.755], [-6.716, -1.63, 25.753], [-0.308, 5.031, 25.756], [-0.308, 1.699, 25.753]]}}], "notes_on_the_results": {"notes": ["the search could add or remove atoms at the chemical potentials given, as if from a reservoir, and the interface energy includes what that gained; had the two crystals been their only source, with pure elements left over, the same cells would give 2.20 J/m², or less if those elements reacted in turn"]}, "run_times": ["structure search with the learned potential PET-MAD, 3 runs (118 to 186 atoms): 771 to 1,285 s each on 16 vCPUs (AMD EPYC, Intel Xeon).", "r²SCAN relaxation in our DFT code (186 atoms): 170 s on 16 vCPUs (AMD EPYC).", "r²SCAN single point in our DFT code (186 atoms): 619 s on 16 vCPUs (AMD EPYC)."]}